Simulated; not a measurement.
{"material": "amorphous Hf₂Lu₂O₇ on GaN", "family": "amorphous insulators on GaN and silicon carbide", "design": {"channel": "GaN", "host": "Hf", "guest": "Lu", "share": 0.5, "nitrogen": 0}, "what": "one cell of amorphous Hf₂Lu₂O₇", "formula": "Hf18Lu18O63", "method": "Quenched from the melt with the learned potential PET-MAD, which also gave the vibrations, and relaxed with its cell in r²SCAN (our DFT code). The gap with vibrations is from one snapshot, so its difference from the gap at rest is noisy. A gap is at Γ. It passes over one filled level for every 20 anions, and up to as many empty ones that are spread over fewer than ten atoms. The optical permittivity is from r²SCAN in VASP.", "check_against_measurements": {"summary": "Barriers for holes were compared with 18 photoemission values from three groups, mostly of simple oxides on GaN. A change of insulator within one group's values was 0.63 eV off, against 1.03 eV for predicting no change, but among the metal oxides alone it was hardly better than predicting no change. Barriers for electrons failed the same check (1.6 eV off, no better than no change), and oxynitrides, the interface's own dipole and the other properties are unchecked.", "properties": {"barrier for holes": {"bar": "missed, with an error in a change of 0.63 eV, where 0.5 was allowed and predicting no change gives 1.03", "least_change_taken_as_resolved": "0.65 eV"}}, "failed": {"barrier for electrons": "an error in a change of 1.63 eV, against a bar of 0.50 and 1.60 for predicting no change"}}, "known_limit": "Against 12 measured cases on GaN and SiC, ten of this method's conduction edges were within about 0.8 eV, as often high as low. MgO's was about 3 eV too low, and that of an oxide of Al and Ti 1.5 eV too high. So a change in the barrier for electrons between insulators was no better than predicting none.", "caveats": ["By our own rule, a cell is partly crystallised if its cations' strongest Bragg peak is over half a perfect crystal's. Glassy ones have 0.15 to 0.4 of it, and some lie between.", "The hybrid's gaps of these glasses can miss those of real films by about 2 eV either way. Silica's is 9.9 eV against a measured 8.9 (Afanas'ev and Stesmans, 2000), and MgO's barriers on GaN are 2.3 eV for holes and 0.1 for electrons, against a measured 1.2 and 2.8 (Supardan and colleagues, 2019)."], "quench_ps": 14.1, "partly_crystallised": false, "density_g_cm3": 8.982, "optical_permittivity_zz": 3.805, "gap_ev": {"r2scan": 4.238, "hse06": 5.34, "dielectric_dependent_pbe0": 6.201, "dielectric_dependent_pbe0_with_vibrations": 6.134}, "cations": {"Hf": {"anions_around": 6.389, "median_bond_angstrom": 2.112}, "Lu": {"anions_around": 6.389, "median_bond_angstrom": 2.228}}, "largest_force_left_ev_angstrom": 0.028, "structure_from_learned_potential": {"lattice_angstrom": [[11.077, 0.0, 0.0], [0.0, 11.077, 0.0], [0.0, 0.0, 11.077]], "sites_fractional": [["Lu", 0.2373, 0.3579, 0.6739], ["Lu", 0.8381, 0.5462, 0.6601], ["O", 0.5013, 0.0846, 0.8974], ["Hf", 0.674, 0.8293, 0.1972], ["Hf", 0.7583, 0.9806, 0.7213], ["O", 0.1389, 0.4748, 0.3012], ["Lu", 0.4079, 0.1644, 0.0432], ["Hf", 0.9017, 0.2214, 0.8316], ["O", 0.2631, 0.3236, 0.4693], ["O", 0.6375, 0.8727, 0.8196], ["Lu", 0.2733, 0.4294, 0.9779], ["O", 0.145, 0.0186, 0.4402], ["O", 0.8226, 0.7896, 0.0671], ["Hf", 0.2756, 0.3453, 0.2725], ["O", 0.9192, 0.1955, 0.429], ["O", 0.8851, 0.3796, 0.7354], ["O", 0.4104, 0.0138, 0.4748], ["Lu", 0.7532, 0.5685, 0.3109], ["O", 0.1078, 0.8023, 0.9288], ["O", 0.6425, 0.4412, 0.4226], ["Hf", 0.538, 0.4964, 0.7898], ["Lu", 0.3155, 0.6774, 0.7838], ["O", 0.0881, 0.4864, 0.0269], ["O", 0.6768, 0.1482, 0.3587], ["O", 0.9845, 0.9853, 0.1815], ["O", 0.9231, 0.9144, 0.6236], ["O", 0.9136, 0.6239, 0.8767], ["O", 0.4471, 0.6061, 0.6715], ["Hf", 0.3772, 0.9626, 0.2913], ["O", 0.6101, 0.3352, 0.8529], ["Lu", 0.6006, 0.0052, 0.4768], ["O", 0.0837, 0.4677, 0.593], ["Hf", 0.6922, 0.3635, 0.0181], ["O", 0.7738, 0.1024, 0.8865], ["Hf", 0.4884, 0.6149, 0.09], ["Lu", 0.2475, 0.6429, 0.2643], ["Lu", 0.5005, 0.2032, 0.749], ["Lu", 0.9821, 0.6754, 0.0608], ["O", 0.0167, 0.1112, 0.9375], ["Hf", 0.2747, 0.1357, 0.4896], ["O", 0.4349, 0.9733, 0.1044], ["O", 0.2705, 0.8272, 0.3434], ["Lu", 0.0563, 0.3391, 0.4476], ["Lu", 0.9736, 0.3911, 0.1565], ["Hf", 0.8648, 0.7883, 0.4896], ["Lu", 0.106, 0.1331, 0.1209], ["O", 0.7386, 0.9972, 0.1637], ["O", 0.9078, 0.5625, 0.1944], ["O", 0.9576, 0.6971, 0.6438], ["O", 0.4196, 0.5574, 0.9176], ["O", 0.3068, 0.5914, 0.4432], ["O", 0.0369, 0.7487, 0.4102], ["O", 0.3157, 0.1583, 0.6743], ["O", 0.6203, 0.086, 0.6524], ["O", 0.5495, 0.9019, 0.3117], ["O", 0.3505, 0.4989, 0.1562], ["Lu", 0.0226, 0.471, 0.8444], ["Hf", 0.9917, 0.0704, 0.5477], ["O", 0.2125, 0.5094, 0.8038], ["O", 0.9102, 0.1998, 0.1562], ["Lu", 0.1382, 0.6411, 0.5332], ["O", 0.2557, 0.2766, 0.1005], ["O", 0.3359, 0.15, 0.3057], ["O", 0.5604, 0.2726, 0.1149], ["O", 0.6826, 0.5933, 0.755], ["O", 0.5857, 0.7725, 0.0326], ["O", 0.1108, 0.2069, 0.5802], ["O", 0.8737, 0.1288, 0.6777], ["O", 0.7134, 0.8767, 0.5627], ["O", 0.745, 0.3897, 0.202], ["O", 0.2118, 0.9805, 0.1867], ["O", 0.4552, 0.3783, 0.6598], ["O", 0.8705, 0.8758, 0.8446], ["O", 0.6387, 0.5321, 0.9975], ["O", 0.2434, 0.0485, 0.9717], ["O", 0.9189, 0.9608, 0.4007], ["O", 0.7818, 0.7703, 0.3226], ["Hf", 0.2381, 0.8636, 0.0416], ["Hf", 0.6128, 0.3087, 0.3003], ["O", 0.0989, 0.285, 0.8133], ["O", 0.1837, 0.7542, 0.677], ["O", 0.1045, 0.2566, 0.2743], ["O", 0.3495, 0.7329, 0.1116], ["Hf", 0.0329, 0.8304, 0.755], ["O", 0.1183, 0.7633, 0.1665], ["Hf", 0.1873, 0.1241, 0.8197], ["Hf", 0.0893, 0.8924, 0.3092], ["Lu", 0.4596, 0.489, 0.4945], ["Hf", 0.5064, 0.9132, 0.9374], ["O", 0.1089, 0.9977, 0.7216], ["O", 0.8707, 0.353, 0.9725], ["O", 0.356, 0.8364, 0.8891], ["O", 0.8194, 0.607, 0.4848], ["Hf", 0.8494, 0.0946, 0.2842], ["O", 0.5909, 0.6452, 0.2327], ["O", 0.34, 0.2743, 0.8759], ["Lu", 0.7417, 0.7212, 0.8997], ["Lu", 0.8696, 0.9848, 0.0133], ["O", 0.4473, 0.3669, 0.3355]]}, "structure_after_r2scan": {"lattice_angstrom": [[11.108, -0.164, 0.17], [-0.164, 11.157, -0.25], [0.17, -0.25, 11.005]], "sites_fractional": [["Lu", 0.2485, 0.3421, 0.6779], ["Lu", 0.8433, 0.5322, 0.6429], ["O", 0.4893, 0.0865, 0.9044], ["Hf", 0.6825, 0.8283, 0.1927], ["Hf", 0.761, 0.9797, 0.7212], ["O", 0.1043, 0.4531, 0.2898], ["Lu", 0.4054, 0.1576, 0.0743], ["Hf", 0.9019, 0.2223, 0.8405], ["O", 0.3088, 0.3366, 0.4835], ["O", 0.638, 0.8675, 0.8126], ["Lu", 0.2646, 0.4305, 0.9791], ["O", 0.1543, 0.0123, 0.4474], ["O", 0.8229, 0.7916, 0.0589], ["Hf", 0.2767, 0.3765, 0.2885], ["O", 0.9142, 0.1816, 0.4548], ["O", 0.8726, 0.3744, 0.7493], ["O", 0.4111, 0.0195, 0.4705], ["Lu", 0.7366, 0.569, 0.3067], ["O", 0.099, 0.8187, 0.9283], ["O", 0.636, 0.428, 0.4298], ["Hf", 0.5399, 0.4928, 0.7883], ["Lu", 0.3176, 0.6725, 0.7759], ["O", 0.0816, 0.4965, 0.0169], ["O", 0.683, 0.1484, 0.3619], ["O", 0.9902, 0.9963, 0.1848], ["O", 0.9303, 0.9099, 0.6212], ["O", 0.9167, 0.6265, 0.8662], ["O", 0.4501, 0.5995, 0.6633], ["Hf", 0.3889, 0.9526, 0.2901], ["O", 0.6008, 0.3343, 0.8543], ["Lu", 0.6012, 0.0101, 0.4793], ["O", 0.0433, 0.4675, 0.5853], ["Hf", 0.6814, 0.3685, 0.0156], ["O", 0.7781, 0.0935, 0.8956], ["Hf", 0.4821, 0.626, 0.0856], ["Lu", 0.2304, 0.6523, 0.2522], ["Lu", 0.493, 0.1966, 0.7528], ["Lu", 0.9781, 0.682, 0.0488], ["O", 0.0197, 0.1256, 0.9568], ["Hf", 0.2813, 0.1466, 0.4709], ["O", 0.4356, 0.9663, 0.1016], ["O", 0.2694, 0.8212, 0.343], ["Lu", 0.0377, 0.325, 0.4403], ["Lu", 0.9582, 0.41, 0.1495], ["Hf", 0.8631, 0.7858, 0.4852], ["Lu", 0.1176, 0.1415, 0.1449], ["O", 0.7518, 0.9987, 0.1668], ["O", 0.8899, 0.5772, 0.1819], ["O", 0.951, 0.6957, 0.6342], ["O", 0.4144, 0.5596, 0.9129], ["O", 0.2861, 0.5602, 0.4141], ["O", 0.039, 0.744, 0.4024], ["O", 0.3116, 0.1552, 0.6674], ["O", 0.6228, 0.0835, 0.6617], ["O", 0.5576, 0.9002, 0.3108], ["O", 0.337, 0.5145, 0.15], ["Lu", 0.0239, 0.474, 0.8278], ["Hf", 0.0049, 0.0659, 0.5569], ["O", 0.2146, 0.5047, 0.7928], ["O", 0.9487, 0.23, 0.2204], ["Lu", 0.1235, 0.6311, 0.5255], ["O", 0.2551, 0.2887, 0.1155], ["O", 0.3924, 0.1421, 0.2857], ["O", 0.5654, 0.2642, 0.1092], ["O", 0.6875, 0.5852, 0.7477], ["O", 0.5846, 0.7782, 0.0277], ["O", 0.1204, 0.2169, 0.5704], ["O", 0.8822, 0.1224, 0.6873], ["O", 0.7177, 0.8842, 0.5558], ["O", 0.7373, 0.3897, 0.2038], ["O", 0.2196, 0.984, 0.1982], ["O", 0.4624, 0.3718, 0.6657], ["O", 0.8693, 0.8733, 0.8384], ["O", 0.6298, 0.5353, 0.9936], ["O", 0.2396, 0.0531, 0.9842], ["O", 0.9272, 0.9587, 0.4021], ["O", 0.7822, 0.771, 0.3188], ["Hf", 0.2369, 0.8713, 0.0397], ["Hf", 0.6067, 0.2986, 0.2971], ["O", 0.0892, 0.2832, 0.811], ["O", 0.1804, 0.7396, 0.6747], ["O", 0.1719, 0.2246, 0.3311], ["O", 0.3435, 0.7421, 0.1099], ["Hf", 0.0329, 0.8292, 0.7504], ["O", 0.1127, 0.7719, 0.159], ["Hf", 0.1836, 0.1293, 0.8356], ["Hf", 0.0912, 0.895, 0.3119], ["Lu", 0.4543, 0.4784, 0.4952], ["Hf", 0.5074, 0.9162, 0.932], ["O", 0.1084, 0.0007, 0.7281], ["O", 0.8585, 0.3431, 0.9864], ["O", 0.3553, 0.8362, 0.8851], ["O", 0.8083, 0.6078, 0.4774], ["Hf", 0.8573, 0.0932, 0.2973], ["O", 0.5864, 0.652, 0.2271], ["O", 0.3202, 0.273, 0.8709], ["Lu", 0.7406, 0.7217, 0.889], ["Lu", 0.8804, 0.9823, 0.0108], ["O", 0.4548, 0.3899, 0.3038]]}, "run_times": ["r²SCAN and HSE06 on the channel's crystal in our DFT code (4 atoms): 11 s on 16 vCPUs (Intel Xeon).", "melt, quench and vibrations of the glass with PET-MAD, 6 runs (99 atoms): 1,200 to 2,535 s each on 4 vCPUs (AMD EPYC, Intel Xeon).", "r²SCAN relaxation of the glass in our DFT code, 6 runs (99 atoms): 207 to 644 s each on 16 vCPUs (AMD EPYC, Intel Xeon).", "levels of the glass in our DFT code, once with HSE06 and twice with dielectric-dependent PBE0, 6 runs (99 atoms): 538 to 1,775 s each on 16 vCPUs (AMD EPYC, Intel Xeon).", "melt and quench of the insulator on the channel with PET-MAD, 10 runs (287 atoms): 1,375 to 1,988 s each on 16 vCPUs (AMD EPYC).", "r²SCAN relaxation of the stack in our DFT code, 10 runs (377 atoms): 572 to 1,233 s each on 16 vCPUs (AMD EPYC, Intel Xeon)."]}